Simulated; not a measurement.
{"formula": "MnCrF4", "space_group": "P2_1/c", "property": "altermagnetism and spin splitting", "method": {"name": "r²SCAN+U (U = 1.7 eV on Mn and 1 eV on Cr)", "program": "dft", "known_error": "Its classing of a given order agreed with a second analysis for all 137 antiferromagnets in our tests, and r²SCAN overstated the largest splitting by 40% in the one metal that we set against photoemission (Yang et al., arXiv:2405.12575)."}, "notes": ["These values belong to the calculated collinear order, which may well not be the real one, and another order would have others.", "The remaining notes are on the crystal's structure and ground state.", "In our tests on five chlorides and bromides, the gap in r²SCAN with a U was up to 1.5 eV too narrow. We have tested no fluoride, whose gap may be several eV too narrow.", "r²SCAN+U can choose the wrong magnetic order, or give one to a crystal that really has none."], "caution": "The crystal's structure or ground state is in some doubt; see the notes after the results.", "structure": {"cell": {"a": 5.697, "b": 4.83, "c": 6.037, "beta": 109.39}, "sites": [["Mn", "2a", 0, 0, 0], ["Cr", "2d", 0.5, 0, 0.5], ["F", "4e", 0.1633, 0.186, 0.3437], ["F", "4e", 0.3364, 0.7068, 0.6189]], "relaxed_in": "r²SCAN+U (U = 1.7 eV on Mn and 1 eV on Cr)", "starting_structure": "a calculated one from the Alexandria database"}, "values": {"is_altermagnet": true, "largest_spin_moment_within_a_sphere_μB": 4.22, "wave_type": "d", "mean_splitting_in_the_top_1_eV_of_filled_states_eV": 0.013, "mean_splitting_in_the_bottom_1_eV_of_empty_states_eV": 0.028, "largest_splitting_in_those_filled_states_eV": 0.053, "is_clearly_below_other_sorts_of_order": null, "best_other_order_less_best_altermagnet_meV_per_magnetic_atom": 0.8}, "ground_state": {"method": "r²SCAN+U", "program": "dft", "energy_above_hull_meV_per_atom": 15, "magnetic_order": "antiferromagnetic"}, "notes_on_the_results": {"notes": ["In the calculated order, spins are parallel out to 3.39 Å, and opposed in all of the Cr–Mn pairs at 3.73 Å and in all of the Cr–Cr pairs at 3.87 Å. The real crystal's pattern can be another.", "It is an altermagnet, of d-wave type. No translation or inversion takes one spin's atoms to the other's, but a twofold screw rotation does. So the two spins' bands are split, with a sign that changes across two surfaces through Γ. Of the orders that were searched, the best that isn't an altermagnet lies 0.8 meV per Mn or Cr atom higher. That compares the best order of each sort on the structure and k-points of the search's rougher runs, and so leaves out what each gains by relaxing. An order that alternates from cell to cell is no altermagnet. For each of the 7 distinct ways to double the cell, the one that is most like this order was also run, with no atom moved from this order's own relaxed structure. The lowest of those, which alternates across the (1 1 −1) planes, lies 2.2 meV per Mn or Cr atom higher. The energy that is given for the best other order counts the lowest of the doubled cells too.", "The splittings leave out spin–orbit coupling, and are between each band and the same band of the other spin at its k-point. A mean splitting is over a mesh of 1,009 k-points that is skewed to keep off the planes where symmetry allows no splitting. The largest splitting found in the top 1 eV of the filled states is 0.053 eV, between −0.10 and −0.05 eV from the valence top, at a point near k = (0, 0.24, 0.23). Bands are paired in order of energy, which understates a splitting where they cross. Here k is in the reciprocal axes of the conventional cell.", "The remaining notes are on the crystal's structure and ground state.", "The lowest calculated mixture of competing phases rests on the fitted energy of Cr, with which that metal's compounds are usually off by 0.1 eV for each of its atoms, and seldom by over 0.3. Alloys and other metal-rich compounds of Cr are left out in r²SCAN+U, and one of them might lower the mixture."]}, "run_times": {"this_property": ["r²SCAN+U single point with band energies (12 atoms, 240 k-points, bands at 504 k-points, spin-polarised): 32 s on 16 vCPUs (AMD EPYC).", "r²SCAN+U single point, 8 runs (spin-polarised): from 14 s (12 atoms, 192 k-points) to 55 s (24 atoms, 96 k-points) on 16 vCPUs (AMD EPYC), summing to 3.5 min.", "Together these used 64 vCPU-minutes."]}}